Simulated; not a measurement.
{"material": "amorphous Be₀.₉Er₀.₁O₁.₀₅ on Ge", "family": "amorphous insulators on silicon, germanium and other cubic channels", "design": {"channel": "Ge", "host": "Be", "guest": "Er", "share": 0.1, "nitrogen": 0}, "what": "one periodic stack of amorphous Be₀.₉Er₀.₁O₁.₀₅ and Ge(001), with two interfaces", "formula": "Be77Er8Ge88O105", "method": "A stack is periodic, with two abrupt interfaces on Ge(001), and has no native oxide, interlayer, hydrogen or fixed charge. The insulator has just enough extra anions to take the electrons of the faces' cut bonds. The insulator was melted and quenched between the faces by the learned potential PET-MAD, with every mass set to 25 u, under restraints that keep the channel whole, its back bonds free of anions, the anions apart and the film unpolarised. Then r²SCAN relaxed it for up to about eight steps at one k-point, with the channel's inner planes held, and lined up the two sides by the potentials at their atoms. The insulator's edges are medians over 6 cells of the glass alone, which PET-MAD quenched and r²SCAN relaxed. They are from PBE0 with 1/ε∞ of exact exchange, in one snapshot of PET-MAD's zero-point and 300 K vibrations. The channel's edges are HSE06's at r²SCAN's lattice, with the valence edge raised as spin–orbit coupling raises r²SCAN's. The code is our DFT code, but for the channel's lattice and spin–orbit shift and the glass's ε∞, which are VASP's.", "check_against_measurements": {"summary": "This method failed its check, against internal photoemission from one group on 12 channels and photoemission from seven groups on silicon. Between channels, a change in the insulator's conduction edge over the channel's valence edge was 0.68 eV off (root mean square), where 0.5 was allowed and predicting no change gives 0.70. A change of insulator was 0.69 eV off for electrons, against 0.64, and 0.87 for holes, against 0.92. Without silica, both were about twice as far off as predicting no change. Against internal photoemission, the conduction edges of insulators other than silica lay 0.5 eV too low on silicon, on average, and 0.5 eV too high on germanium. Barriers for holes were 0.7 eV too high on average, and Al₂O₃'s and HfO₂'s on silicon 0.9 to 2.3 eV too high. Nine of the alloy channels weren't compared, SiGe among them. The channel's gap, which the barrier for electrons subtracts, is unchecked, as are the density, the permittivity and the bonds.", "properties": {}}, "known_limit": "Where our DFT code holds a lanthanide's 4f shell in the core, it uses pslibrary's PAW files with an added f projector. That projector was set by agreement with VASP, so a repeat in VASP isn't wholly independent.", "caveats": ["The potential feels no long-range field, and it sets where the ions near the interface end up, and so the interface's dipole. Melting eight pairs again in r²SCAN moved their mean barriers by up to 0.7 eV, and the standard errors leave that out.", "A stack has a gap if r²SCAN gives it over 0.3 eV at its one k-point. The others are averaged in, and the mean is unsound if they are the majority.", "The learned potential treated Er as Y. DFT has Er with its 4f shell in the core, so the edges leave out any 4f levels.", "By our own rule, a cell is partly crystallised if its cations' strongest Bragg peak is over half a perfect crystal's. Glassy ones have 0.15 to 0.4 of it, and some lie between.", "The hybrid's gaps of these glasses can miss those of real films by about 2 eV either way. Silica's is 9.9 eV against a measured 8.9 (Afanas'ev and Stesmans, 2000)."], "this_stack": {"electron_barrier_ev": 3.668, "hole_barrier_ev": 3.415, "r2scan_gap_at_one_k_point_ev": 0.525}, "mean_of_all_stacks": {"electron_barrier_ev": 3.833, "hole_barrier_ev": 3.253, "percent_with_a_gap": 90.0}, "partly_crystallised": false, "strongest_bragg_peak_of_the_cations": 0.114, "mean_atom_of_the_channel_faces": {"bonds_to_insulator_anions": 2.062, "bonds_to_insulator_cations": 0.0, "bonds_along_the_face": 0.0, "share_with_under_four_bonds": 0.062}, "largest_force_left_ev_angstrom": 0.096, "quench_ps": 14.7, "structure_from_learned_potential": {"lattice_angstrom": [[11.361, 0.0, 0.0], [0.0, 11.361, 0.0], [0.0, 0.0, 31.164]], "sites_fractional": [["Ge", 0.9932, 0.9805, 0.4533], ["Ge", 0.2866, 0.2634, 0.4554], ["Ge", 0.9871, 0.4934, 0.456], ["Ge", 0.2882, 0.7761, 0.4548], ["Ge", 0.4898, 0.9861, 0.4491], ["Ge", 0.7709, 0.2744, 0.4585], ["Ge", 0.4887, 0.4809, 0.4517], ["Ge", 0.7951, 0.7621, 0.4644], ["Ge", 0.1261, 0.3688, 0.415], ["Ge", 0.3785, 0.1229, 0.4047], ["Ge", 0.1317, 0.8702, 0.4097], ["Ge", 0.3842, 0.628, 0.4095], ["Ge", 0.6301, 0.3709, 0.4083], ["Ge", 0.8767, 0.125, 0.4133], ["Ge", 0.6434, 0.8663, 0.4159], ["Ge", 0.8794, 0.6294, 0.4092], ["Ge", 0.0014, 0.249, 0.3668], ["Ge", 0.247, 0.9994, 0.3635], ["Ge", 0.0048, 0.75, 0.3641], ["Ge", 0.2483, 0.5011, 0.3674], ["Ge", 0.5042, 0.2509, 0.3628], ["Ge", 0.7499, 0.0021, 0.3671], ["Ge", 0.5094, 0.754, 0.366], ["Ge", 0.7511, 0.5031, 0.3649], ["Ge", 0.125, 0.125, 0.319], ["Ge", 0.375, 0.375, 0.319], ["Ge", 0.125, 0.625, 0.319], ["Ge", 0.375, 0.875, 0.319], ["Ge", 0.625, 0.125, 0.319], ["Ge", 0.875, 0.375, 0.319], ["Ge", 0.625, 0.625, 0.319], ["Ge", 0.875, 0.875, 0.319], ["Ge", 0.0, 0.0, 0.2734], ["Ge", 0.25, 0.25, 0.2734], ["Ge", 0.0, 0.5, 0.2734], ["Ge", 0.25, 0.75, 0.2734], ["Ge", 0.5, 0.0, 0.2734], ["Ge", 0.75, 0.25, 0.2734], ["Ge", 0.5, 0.5, 0.2734], ["Ge", 0.75, 0.75, 0.2734], ["Ge", 0.125, 0.375, 0.2278], ["Ge", 0.375, 0.125, 0.2278], ["Ge", 0.125, 0.875, 0.2278], ["Ge", 0.375, 0.625, 0.2278], ["Ge", 0.625, 0.375, 0.2278], ["Ge", 0.875, 0.125, 0.2278], ["Ge", 0.625, 0.875, 0.2278], ["Ge", 0.875, 0.625, 0.2278], ["Ge", 0.0, 0.25, 0.1823], ["Ge", 0.25, 0.0, 0.1823], ["Ge", 0.0, 0.75, 0.1823], ["Ge", 0.25, 0.5, 0.1823], ["Ge", 0.5, 0.25, 0.1823], ["Ge", 0.75, 0.0, 0.1823], ["Ge", 0.5, 0.75, 0.1823], ["Ge", 0.75, 0.5, 0.1823], ["Ge", 0.125, 0.125, 0.1367], ["Ge", 0.375, 0.375, 0.1367], ["Ge", 0.125, 0.625, 0.1367], ["Ge", 0.375, 0.875, 0.1367], ["Ge", 0.625, 0.125, 0.1367], ["Ge", 0.875, 0.375, 0.1367], ["Ge", 0.625, 0.625, 0.1367], ["Ge", 0.875, 0.875, 0.1367], ["Ge", 0.9996, 0.9949, 0.0884], ["Ge", 0.2514, 0.2515, 0.0927], ["Ge", 0.006, 0.491, 0.091], ["Ge", 0.2544, 0.7475, 0.0895], ["Ge", 0.5067, 0.9907, 0.0902], ["Ge", 0.753, 0.2485, 0.0914], ["Ge", 0.5006, 0.4968, 0.0912], ["Ge", 0.753, 0.7476, 0.0903], ["Ge", 0.1391, 0.3766, 0.0441], ["Ge", 0.3833, 0.1312, 0.0511], ["Ge", 0.1292, 0.8699, 0.0422], ["Ge", 0.366, 0.606, 0.0443], ["Ge", 0.6194, 0.3614, 0.0473], ["Ge", 0.8703, 0.1234, 0.0441], ["Ge", 0.6434, 0.8806, 0.0413], ["Ge", 0.8785, 0.611, 0.0472], ["Ge", 0.0222, 0.234, 0.0019], ["Ge", 0.2431, 0.0299, 0.0042], ["Ge", 0.0269, 0.7073, 0.0012], ["Ge", 0.24, 0.4989, 0.9845], ["Ge", 0.4975, 0.2435, 0.9981], ["Ge", 0.7562, 0.0447, 0.9809], ["Ge", 0.5236, 0.718, 0.0071], ["Ge", 0.7343, 0.4969, 0.002], ["Be", 0.0736, 0.3707, 0.5794], ["Er", 0.7257, 0.4961, 0.524], ["O", 0.1678, 0.5394, 0.8431], ["O", 0.1684, 0.505, 0.695], ["O", 0.7777, 0.2091, 0.5944], ["Be", 0.2599, 0.3118, 0.7982], ["Be", 0.9957, 0.6666, 0.9077], ["O", 0.5735, 0.1129, 0.6859], ["O", 0.2553, 0.4112, 0.7653], ["Be", 0.479, 0.0167, 0.701], ["O", 0.6239, 0.0167, 0.8173], ["Be", 0.9004, 0.4178, 0.7792], ["O", 0.699, 0.2557, 0.5079], ["O", 0.5607, 0.5265, 0.4971], ["Be", 0.0378, 0.0406, 0.5378], ["Be", 0.6867, 0.3025, 0.8605], ["O", 0.2091, 0.1852, 0.8969], ["O", 0.9282, 0.1044, 0.5534], ["Be", 0.0317, 0.551, 0.7057], ["O", 0.8001, 0.0628, 0.8736], ["Be", 0.6899, 0.1082, 0.8462], ["O", 0.1585, 0.2287, 0.8078], ["Be", 0.5565, 0.6482, 0.6945], ["O", 0.9967, 0.4621, 0.7447], ["Be", 0.2649, 0.2568, 0.5528], ["O", 0.093, 0.2848, 0.7269], ["O", 0.6092, 0.725, 0.7304], ["O", 0.3712, 0.3886, 0.4695], ["Be", 0.3006, 0.586, 0.8536], ["Be", 0.0491, 0.4801, 0.8579], ["O", 0.9849, 0.4467, 0.666], ["O", 0.5065, 0.0892, 0.4922], ["Be", 0.0142, 0.755, 0.755], ["Be", 0.5448, 0.8326, 0.6429], ["O", 0.6928, 0.0265, 0.5369], ["Be", 0.6687, 0.2768, 0.5735], ["O", 0.3777, 0.0479, 0.5631], ["Be", 0.5597, 0.5569, 0.8521], ["O", 0.6728, 0.8558, 0.6636], ["Be", 0.4047, 0.3695, 0.8617], ["O", 0.6262, 0.6134, 0.8912], ["Be", 0.6309, 0.4148, 0.727], ["O", 0.0942, 0.7512, 0.8888], ["O", 0.9398, 0.7279, 0.9542], ["Be", 0.5149, 0.9503, 0.8403], ["Be", 0.0507, 0.3965, 0.9225], ["Be", 0.1701, 0.9744, 0.7573], ["O", 0.2381, 0.0019, 0.7996], ["Be", 0.157, 0.8305, 0.5725], ["O", 0.7658, 0.4033, 0.7558], ["Be", 0.7692, 0.9381, 0.6476], ["O", 0.3063, 0.6537, 0.802], ["O", 0.2512, 0.7274, 0.6766], ["O", 0.6495, 0.4323, 0.8404], ["Be", 0.2053, 0.5865, 0.5896], ["O", 0.0533, 0.1171, 0.6723], ["O", 0.3008, 0.8506, 0.5773], ["Be", 0.5994, 0.8793, 0.9326], ["O", 0.1142, 0.1126, 0.982], ["O", 0.3916, 0.3244, 0.9082], ["Be", 0.5635, 0.2459, 0.6784], ["O", 0.542, 0.8877, 0.593], ["Er", 0.7645, 0.8466, 0.8646], ["Be", 0.9764, 0.359, 0.7069], ["Be", 0.9203, 0.1278, 0.6799], ["O", 0.5592, 0.9141, 0.8872], ["Er", 0.4684, 0.087, 0.9144], ["O", 0.6848, 0.4134, 0.5836], ["O", 0.5364, 0.5153, 0.711], ["O", 0.7381, 0.1691, 0.7416], ["Be", 0.3237, 0.8436, 0.6919], ["O", 0.7772, 0.1817, 0.9521], ["Be", 0.338, 0.3129, 0.6412], ["O", 0.9994, 0.5222, 0.9064], ["Be", 0.4095, 0.4182, 0.9443], ["O", 0.421, 0.0603, 0.8475], ["Be", 0.8387, 0.8203, 0.9531], ["Be", 0.9279, 0.3243, 0.8448], ["O", 0.623, 0.1899, 0.8849], ["O", 0.3624, 0.5228, 0.6565], ["O", 0.8174, 0.3042, 0.8851], ["O", 0.2506, 0.9131, 0.8764], ["Er", 0.8034, 0.522, 0.8823], ["O", 0.0486, 0.5636, 0.5005], ["O", 0.8465, 0.0353, 0.795], ["O", 0.9031, 0.87, 0.4788], ["Er", 0.8183, 0.3714, 0.6323], ["Be", 0.353, 0.9478, 0.7675], ["O", 0.5582, 0.1994, 0.5658], ["O", 0.9276, 0.2622, 0.7932], ["O", 0.3078, 0.0063, 0.954], ["O", 0.9467, 0.8993, 0.8513], ["O", 0.1422, 0.6222, 0.9788], ["Er", 0.5082, 0.1659, 0.7911], ["Be", 0.2638, 0.5923, 0.6796], ["Be", 0.1337, 0.0885, 0.8108], ["O", 0.8843, 0.26, 0.6911], ["O", 0.2992, 0.1994, 0.5089], ["O", 0.0622, 0.0687, 0.7647], ["Be", 0.1653, 0.6408, 0.8094], ["O", 0.7746, 0.436, 0.9522], ["Be", 0.8971, 0.2265, 0.5688], ["O", 0.6331, 0.6114, 0.9828], ["O", 0.8669, 0.9478, 0.9625], ["O", 0.3822, 0.3033, 0.8198], ["O", 0.401, 0.3699, 0.9898], ["O", 0.3449, 0.2542, 0.5951], ["O", 0.513, 0.6905, 0.6494], ["Be", 0.4221, 0.9187, 0.5776], ["O", 0.558, 0.3499, 0.7648], ["O", 0.1429, 0.2552, 0.5705], ["Be", 0.6813, 0.0721, 0.7153], ["O", 0.0715, 0.8883, 0.6662], ["Be", 0.2232, 0.7826, 0.8836], ["O", 0.0449, 0.0971, 0.8524], ["O", 0.4186, 0.8702, 0.8091], ["Be", 0.9596, 0.9178, 0.6943], ["Be", 0.3893, 0.098, 0.5168], ["Er", 0.424, 0.488, 0.78], ["Be", 0.9492, 0.9889, 0.7686], ["O", 0.8586, 0.0056, 0.6796], ["Be", 0.1202, 0.769, 0.6845], ["Be", 0.3208, 0.9623, 0.838], ["Be", 0.8113, 0.1731, 0.7847], ["O", 0.9634, 0.8777, 0.7423], ["O", 0.713, 0.7924, 0.9354], ["Be", 0.4151, 0.6219, 0.6261], ["Be", 0.6593, 0.9436, 0.5754], ["Be", 0.3032, 0.7244, 0.5549], ["O", 0.0496, 0.3369, 0.8725], ["Er", 0.1257, 0.0136, 0.9102], ["Be", 0.1223, 0.4371, 0.6513], ["O", 0.0596, 0.7239, 0.8007], ["O", 0.6695, 0.3346, 0.6862], ["Be", 0.1156, 0.0119, 0.6503], ["O", 0.1338, 0.6955, 0.5685], ["O", 0.6141, 0.0001, 0.9598], ["O", 0.4292, 0.0469, 0.7465], ["O", 0.1425, 0.4744, 0.6029], ["Be", 0.0512, 0.22, 0.7716], ["Be", 0.1276, 0.2212, 0.6859], ["O", 0.116, 0.9526, 0.5635], ["O", 0.9415, 0.3539, 0.5768], ["Be", 0.3943, 0.6682, 0.9258], ["O", 0.7067, 0.2308, 0.8159], ["Be", 0.9159, 0.0306, 0.8445], ["O", 0.3266, 0.6941, 0.8852], ["O", 0.7707, 0.6775, 0.5094], ["O", 0.3384, 0.6224, 0.5844], ["O", 0.7107, 0.811, 0.8009], ["O", 0.4408, 0.9009, 0.6768], ["Be", 0.4565, 0.4493, 0.6783], ["Be", 0.1171, 0.2222, 0.8603], ["Be", 0.7609, 0.1684, 0.9025], ["O", 0.776, 0.9566, 0.6008], ["Be", 0.675, 0.3629, 0.794], ["O", 0.0368, 0.6871, 0.7116], ["Be", 0.4425, 0.1654, 0.5826], ["O", 0.6703, 0.9533, 0.7373], ["Be", 0.203, 0.2001, 0.613], ["Be", 0.8369, 0.311, 0.941], ["O", 0.4945, 0.7507, 0.9495], ["Be", 0.2423, 0.9948, 0.5811], ["O", 0.3638, 0.5477, 0.948], ["Be", 0.6273, 0.6781, 0.934], ["O", 0.5346, 0.6496, 0.8081], ["O", 0.2016, 0.2933, 0.6535], ["Be", 0.2566, 0.295, 0.9179], ["O", 0.4487, 0.3168, 0.669], ["Be", 0.8023, 0.0578, 0.5684], ["Be", 0.1458, 0.4171, 0.7371], ["O", 0.0776, 0.0533, 0.4905], ["Be", 0.4154, 0.7331, 0.8106], ["O", 0.8866, 0.6938, 0.8721], ["O", 0.9723, 0.3101, 0.955], ["Be", 0.0035, 0.7736, 0.8481], ["O", 0.1863, 0.3933, 0.9428], ["O", 0.2489, 0.711, 0.505], ["O", 0.2174, 0.0642, 0.6233], ["O", 0.4224, 0.5024, 0.854], ["Be", 0.6183, 0.1328, 0.5242], ["Be", 0.6248, 0.7252, 0.7801], ["O", 0.2572, 0.8999, 0.7315], ["Be", 0.654, 0.8424, 0.7112], ["Be", 0.7102, 0.9458, 0.7842], ["Be", 0.126, 0.6553, 0.5199], ["Be", 0.7679, 0.2842, 0.7191], ["O", 0.8612, 0.4045, 0.4769], ["O", 0.9188, 0.4597, 0.8281], ["O", 0.3826, 0.8913, 0.4752]]}, "structure_after_r2scan": {"lattice_angstrom": [[11.361, 0.0, 0.0], [0.0, 11.361, 0.0], [0.0, 0.0, 31.164]], "sites_fractional": [["Ge", 0.983, 0.9835, 0.4524], ["Ge", 0.2822, 0.2681, 0.4534], ["Ge", 0.9805, 0.4895, 0.4543], ["Ge", 0.2818, 0.7771, 0.4534], ["Ge", 0.4828, 0.9886, 0.4496], ["Ge", 0.7637, 0.2736, 0.4569], ["Ge", 0.4882, 0.4821, 0.4505], ["Ge", 0.7922, 0.7576, 0.4632], ["Ge", 0.121, 0.3679, 0.4141], ["Ge", 0.3752, 0.1243, 0.4046], ["Ge", 0.1266, 0.8743, 0.4104], ["Ge", 0.3816, 0.6291, 0.4095], ["Ge", 0.6268, 0.372, 0.4072], ["Ge", 0.8701, 0.1248, 0.4115], ["Ge", 0.6384, 0.8676, 0.4175], ["Ge", 0.8779, 0.6286, 0.408], ["Ge", 0.9989, 0.2473, 0.3655], ["Ge", 0.2458, 0.9989, 0.3629], ["Ge", 0.0043, 0.7504, 0.3635], ["Ge", 0.2471, 0.5003, 0.3669], ["Ge", 0.5027, 0.25, 0.362], ["Ge", 0.7454, 0.9991, 0.3662], ["Ge", 0.5076, 0.7544, 0.3657], ["Ge", 0.7501, 0.5022, 0.3637], ["Ge", 0.125, 0.125, 0.319], ["Ge", 0.375, 0.375, 0.319], ["Ge", 0.125, 0.625, 0.319], ["Ge", 0.375, 0.875, 0.319], ["Ge", 0.625, 0.125, 0.319], ["Ge", 0.875, 0.375, 0.319], ["Ge", 0.625, 0.625, 0.319], ["Ge", 0.875, 0.875, 0.319], ["Ge", 0.0, 0.0, 0.2734], ["Ge", 0.25, 0.25, 0.2734], ["Ge", 0.0, 0.5, 0.2734], ["Ge", 0.25, 0.75, 0.2734], ["Ge", 0.5, 0.0, 0.2734], ["Ge", 0.75, 0.25, 0.2734], ["Ge", 0.5, 0.5, 0.2734], ["Ge", 0.75, 0.75, 0.2734], ["Ge", 0.125, 0.375, 0.2278], ["Ge", 0.375, 0.125, 0.2278], ["Ge", 0.125, 0.875, 0.2278], ["Ge", 0.375, 0.625, 0.2278], ["Ge", 0.625, 0.375, 0.2278], ["Ge", 0.875, 0.125, 0.2278], ["Ge", 0.625, 0.875, 0.2278], ["Ge", 0.875, 0.625, 0.2278], ["Ge", 0.0, 0.25, 0.1823], ["Ge", 0.25, 0.0, 0.1823], ["Ge", 0.0, 0.75, 0.1823], ["Ge", 0.25, 0.5, 0.1823], ["Ge", 0.5, 0.25, 0.1823], ["Ge", 0.75, 0.0, 0.1823], ["Ge", 0.5, 0.75, 0.1823], ["Ge", 0.75, 0.5, 0.1823], ["Ge", 0.125, 0.125, 0.1367], ["Ge", 0.375, 0.375, 0.1367], ["Ge", 0.125, 0.625, 0.1367], ["Ge", 0.375, 0.875, 0.1367], ["Ge", 0.625, 0.125, 0.1367], ["Ge", 0.875, 0.375, 0.1367], ["Ge", 0.625, 0.625, 0.1367], ["Ge", 0.875, 0.875, 0.1367], ["Ge", 0.9952, 1.0, 0.0881], ["Ge", 0.2469, 0.2573, 0.0925], ["Ge", 0.0033, 0.4945, 0.0908], ["Ge", 0.2509, 0.7503, 0.089], ["Ge", 0.5092, 0.9868, 0.0913], ["Ge", 0.754, 0.25, 0.0931], ["Ge", 0.4926, 0.5051, 0.092], ["Ge", 0.7476, 0.7524, 0.0894], ["Ge", 0.1328, 0.3801, 0.042], ["Ge", 0.3726, 0.1178, 0.054], ["Ge", 0.1237, 0.876, 0.0407], ["Ge", 0.3603, 0.6107, 0.0423], ["Ge", 0.6372, 0.3858, 0.0511], ["Ge", 0.865, 0.1293, 0.0433], ["Ge", 0.6409, 0.8861, 0.0384], ["Ge", 0.8773, 0.6191, 0.0465], ["Ge", 0.0094, 0.2442, 0.0013], ["Ge", 0.2317, 0.0392, 0.0027], ["Ge", 0.0162, 0.7196, 0.9989], ["Ge", 0.2226, 0.5093, 0.9834], ["Ge", 0.492, 0.2628, 0.0204], ["Ge", 0.7464, 0.0569, 0.9815], ["Ge", 0.5152, 0.7251, 0.0065], ["Ge", 0.7341, 0.5164, 0.999], ["Be", 0.0475, 0.377, 0.5785], ["Er", 0.7221, 0.4897, 0.5241], ["O", 0.1454, 0.5459, 0.8425], ["O", 0.142, 0.5134, 0.6947], ["O", 0.7515, 0.2213, 0.6024], ["Be", 0.2333, 0.3197, 0.7976], ["Be", 0.973, 0.6817, 0.9048], ["O", 0.5442, 0.1265, 0.6846], ["O", 0.2292, 0.4209, 0.7652], ["Be", 0.451, 0.03, 0.7013], ["O", 0.5961, 0.0332, 0.8165], ["Be", 0.8749, 0.4282, 0.7785], ["O", 0.6911, 0.2541, 0.5062], ["O", 0.561, 0.5211, 0.4965], ["Be", 0.0144, 0.0527, 0.5377], ["Be", 0.6675, 0.3139, 0.8606], ["O", 0.1869, 0.1999, 0.8947], ["O", 0.9032, 0.1087, 0.5568], ["Be", 0.0048, 0.5574, 0.7044], ["O", 0.7772, 0.0674, 0.8739], ["Be", 0.6677, 0.1194, 0.8454], ["O", 0.1322, 0.2347, 0.8078], ["Be", 0.5255, 0.6605, 0.6953], ["O", 0.9712, 0.4697, 0.7441], ["Be", 0.2436, 0.2632, 0.5517], ["O", 0.0672, 0.2904, 0.7267], ["O", 0.5802, 0.7388, 0.7302], ["O", 0.3674, 0.3921, 0.4666], ["Be", 0.276, 0.5953, 0.8549], ["Be", 0.0254, 0.4906, 0.8568], ["O", 0.9599, 0.4532, 0.6655], ["O", 0.4924, 0.0934, 0.4927], ["Be", 0.9831, 0.7569, 0.7526], ["Be", 0.5166, 0.8436, 0.6434], ["O", 0.6733, 0.0267, 0.5374], ["Be", 0.6435, 0.2841, 0.5801], ["O", 0.3557, 0.0556, 0.5626], ["Be", 0.5396, 0.5694, 0.8513], ["O", 0.6439, 0.8682, 0.6637], ["Be", 0.3839, 0.3795, 0.8601], ["O", 0.6105, 0.6309, 0.8888], ["Be", 0.6007, 0.4293, 0.7275], ["O", 0.0673, 0.7686, 0.884], ["O", 0.9231, 0.74, 0.9529], ["Be", 0.4921, 0.9642, 0.8399], ["Be", 0.0318, 0.409, 0.9214], ["Be", 0.1428, 0.9809, 0.7595], ["O", 0.2136, 0.0083, 0.802], ["Be", 0.1328, 0.8366, 0.569], ["O", 0.7396, 0.4159, 0.7562], ["Be", 0.7439, 0.9453, 0.6474], ["O", 0.283, 0.6656, 0.8035], ["O", 0.2207, 0.7406, 0.6769], ["O", 0.629, 0.4441, 0.8414], ["Be", 0.1803, 0.5938, 0.5885], ["O", 0.0213, 0.1303, 0.67], ["O", 0.2774, 0.8584, 0.5758], ["Be", 0.5961, 0.9121, 0.9305], ["O", 0.1024, 0.1222, 0.9814], ["O", 0.374, 0.3268, 0.9054], ["Be", 0.5353, 0.2602, 0.6786], ["O", 0.5172, 0.8952, 0.5929], ["Er", 0.7439, 0.8569, 0.8613], ["Be", 0.9503, 0.366, 0.707], ["Be", 0.8887, 0.1396, 0.6795], ["O", 0.5408, 0.9324, 0.8869], ["Er", 0.4499, 0.1042, 0.9115], ["O", 0.6636, 0.4211, 0.5841], ["O", 0.5034, 0.5287, 0.7127], ["O", 0.7032, 0.1842, 0.7416], ["Be", 0.2944, 0.8564, 0.6926], ["O", 0.7619, 0.1957, 0.9521], ["Be", 0.3114, 0.317, 0.6408], ["O", 0.9771, 0.536, 0.9049], ["Be", 0.4017, 0.412, 0.9429], ["O", 0.3974, 0.0735, 0.8476], ["Be", 0.8227, 0.8347, 0.9513], ["Be", 0.9034, 0.3353, 0.8441], ["O", 0.6046, 0.2018, 0.8857], ["O", 0.3338, 0.5374, 0.657], ["O", 0.7985, 0.3138, 0.8842], ["O", 0.2337, 0.9225, 0.8796], ["Er", 0.7827, 0.5347, 0.881], ["O", 0.0434, 0.5574, 0.499], ["O", 0.8121, 0.05, 0.7941], ["O", 0.8967, 0.8693, 0.4779], ["Er", 0.7932, 0.3847, 0.634], ["Be", 0.3263, 0.9624, 0.7682], ["O", 0.5395, 0.2054, 0.5656], ["O", 0.9019, 0.2716, 0.7929], ["O", 0.2988, 0.035, 0.9523], ["O", 0.9217, 0.9078, 0.8323], ["O", 0.1323, 0.6361, 0.9754], ["Er", 0.4848, 0.1795, 0.7902], ["Be", 0.2346, 0.605, 0.68], ["Be", 0.1072, 0.0933, 0.812], ["O", 0.8544, 0.2717, 0.6922], ["O", 0.2849, 0.2081, 0.5081], ["O", 0.0331, 0.0676, 0.7682], ["Be", 0.1432, 0.6469, 0.8086], ["O", 0.7599, 0.4485, 0.9493], ["Be", 0.8657, 0.2291, 0.574], ["O", 0.6293, 0.6258, 0.9813], ["O", 0.8546, 0.9626, 0.9587], ["O", 0.3573, 0.3141, 0.8186], ["O", 0.4126, 0.3377, 0.983], ["O", 0.3224, 0.2594, 0.5948], ["O", 0.4854, 0.7023, 0.6499], ["Be", 0.3981, 0.9273, 0.5769], ["O", 0.5316, 0.3644, 0.766], ["O", 0.12, 0.2628, 0.5686], ["Be", 0.6522, 0.0858, 0.7142], ["O", 0.0391, 0.9016, 0.6682], ["Be", 0.1997, 0.7923, 0.8852], ["O", 0.0199, 0.1023, 0.855], ["O", 0.3967, 0.8814, 0.8102], ["Be", 0.927, 0.9304, 0.6974], ["Be", 0.3741, 0.1061, 0.5163], ["Er", 0.3961, 0.4981, 0.7808], ["Be", 0.9194, 0.9685, 0.781], ["O", 0.8269, 0.0174, 0.6799], ["Be", 0.088, 0.7797, 0.6834], ["Be", 0.2988, 0.971, 0.8396], ["Be", 0.7837, 0.1843, 0.7833], ["O", 0.9266, 0.8787, 0.7435], ["O", 0.6949, 0.8131, 0.9332], ["Be", 0.3879, 0.6333, 0.6265], ["Be", 0.6363, 0.9444, 0.5758], ["Be", 0.2832, 0.7317, 0.5539], ["O", 0.0255, 0.3478, 0.8717], ["Er", 0.1177, 0.0354, 0.912], ["Be", 0.0971, 0.4457, 0.6506], ["O", 0.0354, 0.7239, 0.7973], ["O", 0.6404, 0.351, 0.6865], ["Be", 0.0834, 0.0221, 0.65], ["O", 0.1114, 0.7018, 0.5653], ["O", 0.5994, 0.0263, 0.9589], ["O", 0.4009, 0.063, 0.747], ["O", 0.1168, 0.482, 0.602], ["Be", 0.0234, 0.2225, 0.7714], ["Be", 0.1002, 0.2293, 0.6851], ["O", 0.0928, 0.9591, 0.5606], ["O", 0.9147, 0.3578, 0.5783], ["Be", 0.3745, 0.6655, 0.9277], ["O", 0.6814, 0.2432, 0.8161], ["Be", 0.8904, 0.0441, 0.8434], ["O", 0.2951, 0.6954, 0.8902], ["O", 0.7704, 0.668, 0.5071], ["O", 0.314, 0.6308, 0.5843], ["O", 0.6801, 0.8263, 0.8003], ["O", 0.4112, 0.9147, 0.6768], ["Be", 0.4251, 0.4622, 0.6792], ["Be", 0.0911, 0.2326, 0.8594], ["Be", 0.7401, 0.1767, 0.9032], ["O", 0.7573, 0.9468, 0.5997], ["Be", 0.6499, 0.3757, 0.7944], ["O", 0.0051, 0.6934, 0.7086], ["Be", 0.4221, 0.1723, 0.5825], ["O", 0.6373, 0.968, 0.7369], ["Be", 0.175, 0.2066, 0.6117], ["Be", 0.8218, 0.3217, 0.9396], ["O", 0.4742, 0.7466, 0.9497], ["Be", 0.2163, 0.0007, 0.5805], ["O", 0.3566, 0.5392, 0.9495], ["Be", 0.6059, 0.6977, 0.9315], ["O", 0.5101, 0.6592, 0.8072], ["O", 0.1749, 0.2997, 0.6523], ["Be", 0.2378, 0.3077, 0.9155], ["O", 0.4191, 0.3295, 0.6697], ["Be", 0.7886, 0.0379, 0.5651], ["Be", 0.1197, 0.4248, 0.7369], ["O", 0.0492, 0.0711, 0.4905], ["Be", 0.3932, 0.7441, 0.8097], ["O", 0.8622, 0.7098, 0.8704], ["O", 0.9568, 0.3226, 0.955], ["Be", 0.982, 0.7829, 0.8418], ["O", 0.1687, 0.4055, 0.9402], ["O", 0.2361, 0.7151, 0.5037], ["O", 0.1869, 0.0706, 0.622], ["O", 0.4006, 0.513, 0.8539], ["Be", 0.6051, 0.1395, 0.5244], ["Be", 0.597, 0.7377, 0.7794], ["O", 0.232, 0.9113, 0.733], ["Be", 0.6248, 0.8564, 0.7113], ["Be", 0.6821, 0.9636, 0.7833], ["Be", 0.1129, 0.6572, 0.5172], ["Be", 0.7379, 0.2986, 0.7194], ["O", 0.8539, 0.4028, 0.4752], ["O", 0.8941, 0.4713, 0.8275], ["O", 0.3741, 0.8927, 0.474]]}, "definitions": "The barrier for holes is the channel's valence edge less the insulator's, and that for electrons is the insulator's conduction edge less the channel's. By our own rule, the glass's valence edge passes over one filled level for every 20 anions, which in oxides usually puts it 0.2 to 0.7 eV under the highest, and with nitrogen can put it further. Its conduction edge passes over up to as many empty levels that are spread over fewer than ten atoms.", "run_times": ["r²SCAN and HSE06 on the channel's crystal in our DFT code (8 atoms): 44 s on 16 vCPUs (Intel Xeon).", "melt, quench and vibrations of the glass with PET-MAD, 6 runs (133 atoms): 4,150 to 4,262 s each on 4 vCPUs (AMD EPYC).", "r²SCAN relaxation of the glass in our DFT code, 6 runs (133 atoms): 213 to 544 s each on 16 vCPUs (AMD EPYC, Intel Xeon).", "levels of the glass in our DFT code, once with HSE06 and twice with dielectric-dependent PBE0, 6 runs (133 atoms): 151 to 273 s each on 16 vCPUs (AMD EPYC, Intel Xeon).", "melt and quench of the insulator on the channel with PET-MAD, 10 runs (278 atoms): 735 to 3,117 s each on 16 vCPUs (AMD EPYC, Intel Xeon).", "r²SCAN relaxation of the stack in our DFT code, 10 runs (278 atoms): 236 to 1,411 s each on 16 vCPUs (AMD EPYC, Intel Xeon)."]}